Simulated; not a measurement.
{"formula": "Ba(IO3)2·H2O", "space_group": "C2/c", "property": "relaxed structure and ground state", "method": {"name": "LAK", "program": "VASP 6.6.1", "in_general": "The crystal is relaxed with density functional theory in VASP, a plane-wave PAW code, using LAK, a meta-GGA functional, with spin. DFT starts from a learned potential's guess (PET-MAD or PET-OMat) where that lies near the starting structure, and from the starting structure too where the guess goes far. A few collinear magnetic orders are tried wherever a moment survives, and the relaxation keeps the starting symmetry unless such an order lowers it. All this is at 0 K, for perfectly ordered crystals, without zero-point energy, spin–orbit coupling, a Hubbard U or long-range dispersion forces. VASP gives the energies, forces and stresses, and our own optimiser moves the atoms and the cell, with the stress corrected for the finite cutoff."}, "structure": {"cell": {"a": 13.243, "b": 8.081, "c": 9.003, "beta": 130.68}, "sites": [["Ba", "4e", 0, 0.1408, 0.25], ["H", "8f", 0.034, 0.2647, 0.8623], ["I", "8f", 0.1888, 0.4639, 0.7004], ["O", "4e", 0, 0.8045, 0.25], ["O", "8f", 0.0931, 0.3447, 0.0981], ["O", "8f", 0.1446, 0.0446, 0.6325], ["O", "8f", 0.1858, 0.4047, 0.5037]], "relaxed_in": "LAK", "starting_structure": "a measured one from the Crystallography Open Database", "before_relaxation": {"space_group": "C2/c", "cell": {"a": 13.169, "b": 7.987, "c": 9.048, "beta": 131.23}, "sites": [["Ba", "4e", 0, 0.1412, 0.25], ["H", "8f", 0.0321, 0.26, 0.8604], ["I", "8f", 0.1882, 0.4663, 0.6974], ["O", "4e", 0, 0.8015, 0.25], ["O", "8f", 0.0892, 0.343, 0.0969], ["O", "8f", 0.145, 0.0503, 0.6326], ["O", "8f", 0.1864, 0.4098, 0.5028]]}}, "values": {"volume_Å3_per_atom": 15.22, "density_g_per_cm3": 4.59, "formation_energy_eV_per_atom": -1.191, "band_gap_eV": 4.4, "least_direct_gap_eV": 4.44, "magnetic_order": "none"}, "measured": ["Measured at an unlisted temperature: a = 13.169 Å, b = 7.987 Å, c = 9.048 Å and β = 131.23° (Kellersohn et al., Acta Crystallographica B, 1992; COD 2100756). The relaxed volume is 2.1% larger. In the measured cell, the relaxed fractional coordinates put every atom within 0.05 Å of its measured place."], "notes_on_the_results": {"notes": ["Relaxed Ba(IO₃)₂·H₂O: space group C2/c, 24 atoms in the primitive cell, 15.22 Å³ per atom, 4.59 g/cm³", "Neighbours: Ba has 11 O at 2.72 to 3.22 Å. H has 1 O at 0.97 Å, and faces 1 O at 1.84 Å (O–H···O 165°). I has 3 O (1 at 1.80, 1 at 1.81 and 1 at 1.82 Å) [IO₃ trigonal pyramid]. O1 has 2 H at 0.97 Å (110° apart) and 1 Ba at 2.72 Å. O2 has 1 I at 1.82 Å and 1 Ba at 2.88 Å. O3 has 1 I at 1.80 Å and 2 Ba at 2.74 and 3.11 Å. O4 has 1 I at 1.81 Å and 2 Ba at 2.91 and 3.22 Å.", "Formation energy: −1.191 eV per atom, from bcc Ba (space group Im-3m), H₂ molecules, solid I₂ (space group Cmce) and O₂ molecules.", "Magnetism: no moments survive from a start with parallel spins.", "Band gap (LAK): 4.40 eV, indirect, from a point near k = (0, 0.59, 0) to the zone-boundary point k = (0.5, 0.5, 0). The least direct gap is 4.44 eV, at the zone-boundary point k = (0.5, 0.5, 0). Here k is in the reciprocal axes of the conventional cell."]}, "run_times": {"this_calculation": ["VASP, LAK single point (24 atoms, 16 k-points, spin-polarised, light settings): 11 min on 4 vCPUs (AMD EPYC).", "VASP, LAK single point (24 atoms, 60 k-points): 4.4 min on 16 vCPUs (AMD EPYC).", "The learned potential PET-OMat, finite-difference Hessian to precondition DFT's relaxation (24 atoms): 10 s on 4 vCPUs (Intel Xeon).", "VASP, LAK relaxation (24 atoms, 16 k-points, 6 steps): 7.8 min on 16 vCPUs (AMD EPYC).", "VASP, LAK single point with band energies (24 atoms, 3×3×3 k-mesh, bands at 131 k-points): 17 min on 16 vCPUs (AMD EPYC).", "Together these used 8.5 vCPU-hours."]}}